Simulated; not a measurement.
{"formula": "CeNH", "space_group": "F-43m", "property": "spin–orbit splittings at the band edges", "method": {"name": "r²SCAN with spin–orbit coupling", "program": "dft", "known_error": "In our tests on 11 semiconductors with no atom heavier than tellurium, r²SCAN's split-off energies were typically 5% under the measured ones (in Carrier and Wei, arXiv:cond-mat/0403409), while its gaps are usually too narrow, and its spin splittings have had only one test against measurement (Sakano et al., arXiv:1205.3005)."}, "notes": ["The bands, and so the gap, were made self-consistent with spin–orbit coupling, with no atom moved.", "Coordinates of k are in the reciprocal axes of the conventional cell.", "The remaining notes are on the crystal's structure and ground state.", "The gap in r²SCAN is typically 20 to 30% too narrow, by our tests."], "structure": {"cell": {"a": 5.422}, "sites": [["Ce", "4a", 0, 0, 0], ["N", "4c", 0.25, 0.25, 0.25], ["H", "4d", 0.75, 0.75, 0.75]], "relaxed_in": "r²SCAN", "starting_structure": "a calculated one from the Alexandria database"}, "values": {"r²SCAN_gap_without_the_coupling_eV": 1.76, "r²SCAN_gap_with_the_coupling_eV": 1.58, "valence_top_at": "W", "conduction_bottom_at": "near k = (0.56, 0.5, 0.44)", "valence_spin_splitting_meV": 190, "conduction_spin_splitting_meV": 4, "conduction_spin_splitting_coefficient_α_eV_Å": "under 0.05"}, "ground_state": {"method": "r²SCAN", "program": "dft", "energy_above_hull_meV_per_atom": 0, "magnetic_order": "none"}, "notes_on_the_results": {"notes": ["Without the coupling, neither edge is a threefold level that lies clear of the other bands, so no split-off energy is given.", "Spins at the valence edge: the band's two branches lie 192 meV apart. The edge is a valley away from the k-points at which time reversal makes them meet, so it has no linear coefficient.", "Spins at the conduction edge: the band's two branches lie 4.4 meV apart. The edge lies 0.091 Å⁻¹ from L, where time reversal makes them meet, and 1.1 meV lower than the band there. Near L they have no splitting that is linear in k, or one with a coefficient under 0.05 eV Å. The fit gives about 0.024, which is too small to be resolved here."]}, "run_times": {"this_property": ["r²SCAN+SOC single point with band energies (3 atoms, 6×6×6 k-mesh, with a search for the band edges over many further k-points): 7 s on 4 vCPUs (Intel Xeon)."]}}